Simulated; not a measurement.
{"formula": "Lu", "space_group": "R-3m", "property": "altermagnetism and spin splitting", "method": {"name": "r²SCAN", "program": "dft", "known_error": "Its classing of a given order agreed with a second analysis for all 137 antiferromagnets in our tests, so it is as sure as the calculated order and structure."}, "notes": ["These values belong to the calculated collinear order, which may well not be the real one, and another order would have others.", "The remaining notes are on the crystal's structure and ground state.", "A real form can lie above another if it is made at high pressure or temperature. DFT can also misrank two forms, as r²SCAN puts rutile above anatase, and hcp Co above bcc.", "r²SCAN can give a metal moments that are too large, or that the real one lacks, and can choose the wrong order."], "structure": {"cell": {"a": 3.466, "c": 25.128}, "sites": [["Lu", "3a", 0, 0, 0], ["Lu", "6c", 0, 0, 0.2221]], "relaxed_in": "r²SCAN", "starting_structure": "a calculated one from the Materials Project"}, "values": {"is_altermagnet": false, "largest_spin_moment_within_a_sphere_μB": 0.25}, "ground_state": {"method": "r²SCAN", "program": "dft", "energy_above_hull_meV_per_atom": 14, "magnetic_order": "antiferromagnetic"}, "notes_on_the_results": {"notes": ["In the calculated order, spins are opposed in all of the Lu2–Lu2 pairs at 3.43 Å and in none at 3.47 Å. An element's sites are numbered as they come in the structure. The real crystal's pattern can be another.", "It isn't an altermagnet, since an inversion takes one spin's atoms to the other's, which makes the two spins' bands the same at every k-point. None of the orders that were searched is one.", "The remaining notes are on the crystal's structure and ground state.", "Another structure of this formula, a measured one (COD 1538083) in space group P6_3/mmc, lies 14 meV per atom below the crystal."]}}